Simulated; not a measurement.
{"step": "Rh(acac)3* → Rh(CH3C(O)CHC(CH2)O)(acac)2* + H*", "abbreviations": {"acac": "acetylacetonate, C5H7O2"}, "face": "Rh(211)", "about": "Part of a network of reactions for the thermal atomic layer deposition of Rh on itself. The slab was cut from the crystal at rev-vdW-DF2's lattice (a = 3.811 Å), and is 8.4 Å thick, with its lowest 50% of atoms held. It has (111) terraces three atoms wide, between (100) steps. In rev-vdW-DF2's tests of this slab with Cl, CO and an adatom, a finer k-mesh than the energies' moved an energy of adsorption by up to 0.02 eV (1.3%), a wider cell (where the site was the same) by 0.006 eV (0.4%), and more held layers by 0.03 eV (1.7%), where the percentages are of those energies' mean size. The clean slab has no moment in rev-vdW-DF2, but r²SCAN+rVV10 has a magnetic state that is 2 meV an atom lower, which isn't used.", "method": "Plane-wave PAW DFT in our DFT code. rev-vdW-DF2 made the structures and vibrations, from starts that learned potentials proposed, and r²SCAN+rVV10, optB88-vdW and RPBE are single points on those structures. optB88-vdW is close kin to rev-vdW-DF2, so their agreement shows little, and RPBE has no dispersion, so it binds large fragments too weakly. A star marks what is adsorbed. Each fragment is alone in its cell on a clean face, where a film that grows is crowded and rough. Energies are electronic, with no zero-point energy unless they say so. The slab is Rh120, with its lowest 60 atoms held, in a cell of 1.78 nm² by 30 Å, with a dipole correction. Its k-mesh is 2×2 shifted for structures and 2×2 shifted for energies, which are extrapolated from a Gaussian smearing of 0.2 eV. Each energy had a search for lower electronic states. rev-vdW-DF2's also tested for a magnet, and the other methods have spin only where it found one. Wavenumbers are with the slab held still, so by the reduced mass the stretch of a bond to one of its atoms is too low, by up to about half where that atom is much the lighter. Reactants and products are each at their lowest found, and apart, from runs that aren't among those timed here. For a metal complex that any cycle doses, a whole silane, H2, O2, O3 and N2O, that is only among the forms in which it lands from the gas. Free molecules and solids were relaxed in rev-vdW-DF2 too, in cells and meshes of their own, and each method has one cutoff for them and the slab. Atoms count as bonded within 1.22 times the sum of their covalent radii plus 0.1 Å, and hollows of different stacking aren't told apart.", "search": "The learned potential PET-MAD began 18 scans and 40 guesses with the bonds half made, and refined the lowest, which it also tried at 24 other places. Another learned potential climbed from 32 copies of the lowest tops. DFT tried 4 of the lowest paths, and a lower one may exist. Moves between sites and conformers are taken to be faster than the step. One calculator jumped between all these structures, which is the likely cause of any warning on its trajectory's energy.", "known_errors": ["Against 15 barriers of small molecules on Ru, Rh, Ir and NiAl, derived from measurements (three are those of functionals that match molecular beams, one of them RPBE), the mean absolute error was 0.41 eV (46% of the mean size) in rev-vdW-DF2, 0.50 (55%) in r²SCAN+rVV10, 0.35 (39%) in optB88-vdW and 0.16 (18%) in RPBE. On average rev-vdW-DF2 put the 7 from the gas 0.56 eV (77%) too low, the 5 splittings on the surface 0.29 eV (31%) too low and the 3 recombinations 0.28 eV (22%) too high. In rev-vdW-DF2, 29 differences between them of over 0.2 eV (0.87 on average) were 58% off, and 86% had the right sign. So rev-vdW-DF2 missed our pass mark (0.2 eV and 25%, with differences under 50% off and 85% right in sign). RPBE met it. Trends between faces are barely tested. No measured case had a halogen, a precursor or a large ligand, or was on Mo or a silicide.", "In all 26 whole reactions that were checked against tabulated enthalpies (of metal halides, carbonyls and RuO₄), all four methods put the way from the gaseous precursor to the film too far uphill, by a mean 1.6 to 1.9 eV a molecule (47% to 57% of the mean size). Their spread doesn't show this error, and how it's shared among the steps is unknown.", "A random 162 steps were searched again on PET-MAD alone, about three times as hard and from another seed. In rev-vdW-DF2 its top was over 0.1 eV lower (about 14% of a typical barrier) in 24, and that much higher in 11. Only 10 of the lower ones were converged saddles that lead to the products, and those were at most 0.5 eV lower.", "As a test of the program alone, VASP made r²SCAN+rVV10 single points on the same structures for 1099 steps of smaller fragments without spin. Its barriers differed from our DFT code's by a mean 0.004 eV (0.6% of their mean size), and by at most 0.03."], "outcome": "The top is a saddle that was converged on DFT's forces, with a negative curvature along its mode. DFT relaxations from its two sides gave the structures before and after it. Those could stop at 0.05 eV/Å, so either may be a shelf and no true minimum.", "top_above_the_reactants_eV": {"rev-vdW-DF2": 0.41, "r²SCAN+rVV10": 0.23, "optB88-vdW": 0.62, "RPBE": 1.32, "range": "1.09 eV, 169% of their mean size (0.39 eV without RPBE)"}, "top_above_the_free_molecule_eV": {"rev-vdW-DF2": -2.41, "r²SCAN+rVV10": -3.26, "optB88-vdW": -2.36, "RPBE": 1.34, "range": "4.60 eV, 196% of their mean size (0.90 eV without RPBE)", "signs": "differ, but only by RPBE's"}, "reaction_energy_eV": {"rev-vdW-DF2": -1.73, "r²SCAN+rVV10": -2.12, "optB88-vdW": -1.65, "RPBE": -0.1, "range": "2.02 eV, 144% of their mean size (0.47 eV without RPBE)", "signs": "agree"}, "rates": {"about": "By transition-state theory, at kT/h over the highest in free energy of the top and the two sides, with no tunnelling, diffusion or count of equivalent paths. Where two fragments meet, a constant is per site, and is to be multiplied by both coverages. The adsorbate's atoms vibrate harmonically on a rigid slab, with imaginary modes and those under 50 cm⁻¹ raised to that, which understates the entropy of what is loosely bound.", "°C": [200, 300, 400], "forward": {"rev-vdW-DF2_zero_point_change_to_the_top_eV": -0.2, "rev-vdW-DF2_prefactor_over_the_top_at_300_°C_per_s": "2.8e+11", "log10_rate_constant_per_s": {"rev-vdW-DF2": [9.2, 9.6, 9.9], "r²SCAN+rVV10": [11.2, 11.3, 11.3], "optB88-vdW": [7.0, 7.8, 8.3], "RPBE": [-0.4, 1.7, 3.2], "range": [11.6, 9.6, 8.1], "range_without_RPBE": [4.2, 3.5, 3.0]}}, "backward": {"rev-vdW-DF2_zero_point_change_to_the_top_eV": 0.02, "rev-vdW-DF2_prefactor_over_the_top_at_300_°C_per_s": "3.6e+12", "log10_rate_constant_per_s": {"rev-vdW-DF2": [-10.5, -6.5, -3.7], "r²SCAN+rVV10": [-12.7, -8.3, -5.2], "optB88-vdW": [-11.9, -7.6, -4.7], "RPBE": [-2.7, -0.1, 1.8], "range": [10.0, 8.2, 7.0], "range_without_RPBE": [2.2, 1.8, 1.5]}}, "from_the_gas": {"about": "Of an ideal gas that is trapped at every collision, and then either leaves or takes this step, on 15 sites a nm².", "collisions_per_site_and_s_at_10_Pa": [4000.0, 3700.0, 3400.0], "log10_chance_per_collision": {"rev-vdW-DF2": [0.0, 0.0, 0.0], "r²SCAN+rVV10": [0.0, 0.0, 0.0], "optB88-vdW": [0.0, 0.0, 0.0], "RPBE": [-21.7, -19.5, -18.0], "range": [21.7, 19.5, 18.0], "range_without_RPBE": [0.0, 0.0, 0.0]}}}, "in_rev-vdW-DF2": {"apart": {"Rh(acac)3*": "C to 1 Rh (×3); O to 1 Rh", "Rh(CH3C(O)CHC(CH2)O)(acac)2*": "Rh to 2 Rh; C to 1 Rh (×7); O to 1 Rh (×3)", "H*": "H to 2 Rh"}, "along_the_path": {"before": {"eV_against_the_top_on_the_structures_mesh": -0.09, "parting_C16–H17_Å": 1.17, "bonded": "C to 1 Rh (×6); H to 1 Rh; O to 1 Rh (×2)"}, "top": {"eV_against_the_top_on_the_structures_mesh": 0.0, "parting_C16–H17_Å": 1.44, "bonded": "C to 1 Rh (×6); H to 2 Rh; O to 1 Rh (×2)"}, "after": {"eV_against_the_top_on_the_structures_mesh": -0.65, "parting_C16–H17_Å": 2.77, "bonded": "C to 1 Rh (×6); H to 3 Rh; O to 1 Rh (×2)"}}, "at_the_top": {"bonds_to_the_slab_Å": {"C16–Rh(s)": [2.2], "H17–Rh(s)": [1.73, 1.95], "C20–Rh(s)": [2.2], "O21–Rh(s)": [2.09], "C22–Rh(s)": [2.15], "C34–Rh(s)": [2.31], "C36–Rh(s)": [2.15], "C38–Rh(s)": [2.18], "O43–Rh(s)": [2.11]}, "own_bonds_Å": {"C2–C6": 1.51, "Rh1–O7": 2.01, "C6–O7": 1.28, "C6–C8": 1.4, "C8–C10": 1.4, "C10–C11": 1.51, "Rh1–O15": 2.0, "C10–O15": 1.28, "C16–C20": 1.5, "Rh1–O21": 2.06, "C20–O21": 1.4, "C20–C22": 1.5, "C22–C24": 1.45, "C24–C25": 1.5, "Rh1–O29": 2.03, "C24–O29": 1.27, "C30–C34": 1.51, "Rh1–O35": 2.0, "C34–O35": 1.3, "C34–C36": 1.44, "C36–C38": 1.46, "C38–C39": 1.51, "Rh1–O43": 2.02, "C38–O43": 1.35}, "bader_charge_e": -0.5, "bader_charges_e": {"Rh1": 1.4, "C2": 0.02, "C6": 0.74, "O7": -1.04, "C8": -0.05, "C10": 0.75, "C11": 0.02, "O15": -1.05, "C16": -0.14, "C20": 0.45, "O21": -0.96, "C22": -0.12, "C24": 0.79, "C25": 0.01, "O29": -1.06, "C30": -0.01, "C34": 0.67, "O35": -1.03, "C36": -0.1, "C38": 0.54, "C39": 0.03, "O43": -0.99}, "work_function_eV": {"clean": 5.14, "with_it": 3.89}, "d_band_centre_of_the_bonded_atoms_when_clean_eV": -1.72, "largest_move_of_a_slab_atom_Å": 0.23, "wavenumbers_cm-1": "691i 18 39 45 58 65 70 75 77 88 94 124 134 143 165 172 179 197 205 210 221 229 235 244 255 264 265 271 278 297 316 328 341 380 393 401 404 429 446 449 454 464 466 541 545 552 556 602 615 637 639 653 664 683 720 760 770 811 811 836 851 882 924 927 940 948 979 980 990 991 996 1004 1006 1013 1017 1018 1050 1109 1133 1155 1180 1191 1193 1256 1282 1315 1324 1338 1341 1346 1348 1350 1366 1372 1397 1402 1407 1409 1412 1414 1420 1422 1427 1448 1455 1488 1512 1540 1552 2634 2755 2905 2927 2928 2933 2955 2956 2976 2995 2995 3010 3013 3014 3016 3019 3034 3054 3055 3113", "structure_Å": "Rh1 0.00 0.00 2.96; C2 1.65 0.77 6.81; H3 2.22 -0.17 6.92; H4 1.19 1.03 7.77; H5 2.37 1.56 6.53; C6 0.63 0.62 5.71; O7 1.12 0.18 4.61; C8 -0.71 0.95 5.96; H9 -0.94 1.31 6.96; C10 -1.79 0.85 5.07; C11 -3.17 1.24 5.51; H12 -3.19 1.59 6.55; H13 -3.85 0.37 5.41; H14 -3.56 2.03 4.85; O15 -1.73 0.44 3.85; C16 -3.15 -1.32 1.73; H17 -4.21 -0.55 1.14; H18 -3.18 -0.51 2.48; H19 -3.39 -2.28 2.22; C20 -1.83 -1.31 1.01; O21 -1.12 -0.12 1.23; C22 -1.02 -2.56 1.16; H23 -1.63 -3.45 0.91; C24 -0.32 -2.84 2.39; C25 0.05 -4.26 2.71; H26 1.12 -4.33 2.97; H27 -0.15 -4.94 1.86; H28 -0.53 -4.59 3.59; O29 -0.08 -2.00 3.31; C30 1.44 3.98 2.58; H31 1.26 4.19 3.65; H32 0.60 4.53 2.06; H33 2.42 4.39 2.29; C34 1.34 2.49 2.32; O35 0.21 1.97 2.72; C36 2.53 1.78 1.94; H37 3.45 2.38 1.93; C38 2.77 0.34 1.94; C39 4.14 -0.15 2.32; H40 4.26 -1.22 2.08; H41 4.28 -0.01 3.41; H42 4.92 0.42 1.79; O43 1.77 -0.54 2.13; Rh(s) -4.47 -1.87 0.06; Rh(s) -5.02 0.81 0.01; Rh(s) -2.21 -1.39 -1.15; Rh(s) -0.35 0.38 -0.65; Rh(s) 0.20 -2.38 -0.61; Rh(s) 1.58 2.15 0.05; Rh(s) 2.10 -0.53 0.05"}}, "notes": ["Rh(acac)3* is taken as it lands from the gas, with no full bond from its Rh to the slab. A form with one may be much lower, and may be the one in which it lands on another face.", "Whatever has over nine atoms other than H is in a wider cell than the rest. Each energy is taken against its own cell's clean slab."], "run_times": ["a search for a fragment's poses with the learned potential PET-MAD (163 atoms): 2,488 s on 16 vCPUs (AMD EPYC).", "a search for a step's saddles with the learned potential PET-MAD (163 atoms): 1,863 s on 16 vCPUs (Intel Xeon).", "rev-vdW-DF2 search for a saddle and its ends in our DFT code, with the learned potential PET-MAD choosing the steps, 2 runs (163 atoms): 2,056 to 3,358 s each on 16 vCPUs (AMD EPYC, Intel Xeon).", "rev-vdW-DF2 relaxation of a slab in our DFT code (120 atoms): 124 s on 16 vCPUs (AMD EPYC).", "rev-vdW-DF2 single point on a slab in our DFT code, with a search for lower electronic states, 3 runs (120 to 163 atoms): 100 to 942 s each on 16 vCPUs (AMD EPYC).", "r²SCAN+rVV10 single point on a slab in our DFT code, with a search for lower electronic states, 2 runs (120 to 163 atoms): 256 to 496 s each on 16 vCPUs (AMD EPYC).", "optB88-vdW single point on a slab in our DFT code, with a search for lower electronic states, 2 runs (120 to 163 atoms): 78 to 167 s each on 16 vCPUs (AMD EPYC).", "RPBE single point on a slab in our DFT code, with a search for lower electronic states, 2 runs (120 to 163 atoms): 68 to 153 s each on 16 vCPUs (AMD EPYC, Intel Xeon).", "searches for saddles and their ends with a learned potential, and not DFT (163 atoms): 32 s on one shared H100.", "rev-vdW-DF2 force constants of an adsorbate by finite differences in our DFT code, 8 runs (163 atoms): 1,906 to 4,175 s each on 16 vCPUs (AMD EPYC, Intel Xeon)."]}